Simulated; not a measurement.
{"formula": "La3MnAlS7", "space_group": "P6_3", "property": "electric field gradients and quadrupole couplings", "method": {"name": "r²SCAN", "program": "dft", "known_error": "In our tests on 74 crystals, none a known magnet or with a U, 83 quadrupole couplings lay typically 10% from the measured ones, but small ones can be far off, and in four salts with nearly degenerate d orbitals Fe's Mössbauer splittings were mostly 1.6 to 3 times too large."}, "notes": ["The gradients are for atoms at rest. Vzz is the tensor's principal value of largest size. A coupling is the size of eQVzz/h, for the isotope's tabulated quadrupole moment Q (Stone, IAEA, INDC(NDS)-0833, 2021). A site's number counts its element's sites in the structure's order.", "The gradients are those of the magnetic state, whose order, uneven filling of the orbitals or slight distortion can give a site a gradient or an asymmetry that the structure's symmetry forbids. Where it makes a site's atoms differ, the largest is given. An NQR line leaves out the hyperfine field of that order, which would split it.", "The remaining notes are on the crystal's structure and ground state.", "r²SCAN can choose the wrong magnetic order, or give one to a crystal that really has none."], "caution": "The crystal's structure or ground state is in some doubt; see the notes after the results.", "structure": {"cell": {"a": 10.261, "c": 6.063}, "sites": [["La", "6c", 0.1379, 0.3749, 0], ["Mn", "2a", 0, 0, 0.2812], ["Al", "2b", "1/3", "2/3", 0.4196], ["S", "2b", "1/3", "2/3", 0.785], ["S", "6c", 0.087, 0.2332, 0.5392], ["S", "6c", 0.1033, 0.5843, 0.2739]], "relaxed_in": "r²SCAN", "starting_structure": "a calculated one from the Materials Project"}, "values": {"sites": {"La": {"Vzz_1e21_V_per_m2": 10.7, "asymmetry": 0.78, "isotope": "139La", "quadrupole_coupling_size_MHz": 53.2, "highest_NQR_line_MHz": 10.7}, "Mn": {"Vzz_1e21_V_per_m2": -0.53, "asymmetry": 0.0, "isotope": "55Mn", "quadrupole_coupling_size_MHz": 4.2, "highest_NQR_line_MHz": 1.26}, "Al": {"Vzz_1e21_V_per_m2": -0.47, "asymmetry": 0.0, "Vzz_axis": "along c (towards a neighbouring S)", "isotope": "27Al", "quadrupole_coupling_size_MHz": 1.66, "highest_NQR_line_MHz": 0.498}, "S1": {"Vzz_1e21_V_per_m2": 3.7, "asymmetry": 0.0, "isotope": "33S", "quadrupole_coupling_size_MHz": 6.21, "highest_NQR_line_MHz": 3.11}, "S2": {"Vzz_1e21_V_per_m2": -2.58, "asymmetry": 0.33, "isotope": "33S", "quadrupole_coupling_size_MHz": 4.33, "highest_NQR_line_MHz": 2.21}, "S3": {"Vzz_1e21_V_per_m2": 3.87, "asymmetry": 0.15, "isotope": "33S", "quadrupole_coupling_size_MHz": 6.5, "highest_NQR_line_MHz": 3.26}}}, "ground_state": {"method": "r²SCAN", "program": "dft", "energy_above_hull_meV_per_atom": 0, "magnetic_order": "antiferromagnetic"}, "notes_on_the_results": {"notes": ["By Löwdin's projections, Al's p orbital along the axis of Vzz holds 0.57 electrons, and the two across it 0.55 each on average. These counts move charge from anions to cations, so they compare only between sites with like neighbours, and to about 0.03 electron. So small an imbalance says little about the gradient.", "The remaining notes are on the crystal's structure and ground state.", "Without a U, the gap in r²SCAN of a compound with moments on an open d shell can be several times too narrow."]}, "run_times": {"this_property": ["r²SCAN single point with electric field gradients (24 atoms, 72 k-points, spin-polarised): 55 s on 16 vCPUs (Intel Xeon).", "r²SCAN single point (24 atoms, 72 k-points, spin-polarised): 40 s on 16 vCPUs (AMD EPYC).", "Together these used 25 vCPU-minutes."]}}